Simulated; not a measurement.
{"film": "densified amorphous SiO₂", "guest": "Mg", "charge": "+2", "method": "Plane-wave PAW DFT in our DFT code, at Γ, in fixed periodic cells with one added atom of the guest. Many starts were proposed by a learned potential, and r²SCAN found every structure here, with a cutoff of 330 eV, coarse grids and a held total spin. Energies are single points at those structures, with a free spin and the program's search for lower electronic states, in r²SCAN, r²SCAN+rVV10 and PBEsol at 570 eV, and in HSE06 and DD-PBE0 at 510 eV. (The cutoffs are smooth, and the program's warnings quote their upper ends, 10% higher.) Another method may prefer another site, spin or path than r²SCAN's. DD-PBE0 is PBE0 with 1/ε∞ of exact exchange, here 0.43. A full shell with a wide gap was tested for a magnetic state only in r²SCAN. There is no spin–orbit coupling, and no thermal or zero-point term. A cell's highest filled and lowest empty Kohn–Sham levels are given where they lie at the guest, shifted for its images, which can put them outside the gap.", "cells": "The film is modelled by 5 periodic cells, with no surface, which were chosen from 12 for a low energy and a wide gap. Each was built from chosen groups, with no dangling bond, by Wooten, Winer and Weaire's bond switching on our own rough springs, at a chosen 2.7 g/cm³, so its chemistry is assumed, and a deposited film has more defects. The learned potential PET-MAD-S 1.6 then relaxed each, with or without a brief anneal, and kept whichever of 40 or more local disturbances lowered it, and r²SCAN+rVV10 relaxed it to zero stress. This record uses 2 of them.", "check_against_measurements": "This film and charge haven't been checked. In the method's main check, which it missed, singly charged ions' barriers in SiO₂ and As₂Se₃ were about a quarter too low. Six looser comparisons were from 56% too low to 31% too high, and four disputed or doubtful measurements were missed by factors of 2 to 9.", "known_errors": "Cells' barriers scatter by a median 21% of their mean. A missed chain leaves a barrier too high, and a missed site too low. Searched twice as hard from another seed, 11 barriers under 2.8 eV moved by a mean of 7% (37% at worst). Higher ones are usually too high: 11 moved by a mean of 12% (39% at worst), mostly downwards. The RPA, at r²SCAN's structures, differed from 113 full shells' barriers by a mean of 4%, and VASP's r²SCAN from 14 barriers by 1%. In cells four times as large, 9 barriers at charge +1 moved by a mean of 1.4%, and 3 other saddles weren't found again. Real films have rarer and deeper traps, and other defects, than a few small cells do.", "film_alone": {"atoms_in_a_cell": {"Si": 40, "O": 80}, "density_g_per_cm3": 2.57, "r²SCAN_permittivity_at_Γ_as_a_median_of_three_cells": {"static": 4.32, "optical": 2.33}, "gap_at_Γ_eV": {"r²SCAN": 6.37, "r²SCAN+rVV10": 6.26, "PBEsol": 5.62, "HSE06": 7.54, "DD-PBE0": 10.23}}, "definitions": "A cell's barrier is the highest top on the lowest chain of hops found that takes the guest from its lowest site to a site at least 10 Å away, and counts from the lowest site. The search, in r²SCAN, pulled the guest from the low sites in many directions, ran elastic bands between some of them, converged the saddles that mattered, and relaxed to both sides of each. The other methods were run only at the first site and r²SCAN's one or two highest tops, so they can miss their own highest. It's that atom's own barrier, with no field and no other defect. The charge is the whole cell's, and the barrier has no correction for its images. The film's strain energy is that of its atoms as they stand, with the guest taken away, over the untouched film. Its lasting change compares the last site with the first, each emptied and relaxed. Two of the film's atoms count as bonded up to 0.33 Å over their covalent radii's sum, unless both are Si, Ge, B or P and they share two or more N, O or C neighbours. A bond is listed as broken or made only if their distance also changes by over 0.5 Å, and a metal's contacts with metals, Si or Ge aren't listed.", "this_charge's_mean_energy_over_the_stablest_at_mid-gap_eV": {"r²SCAN": 0.0, "HSE06": 0.0}, "mean_barrier_eV": {"r²SCAN": 1.28, "r²SCAN+rVV10": 1.28, "PBEsol": 1.23, "HSE06": 1.25, "DD-PBE0": 1.3}, "methods_spread_percent_of_r²SCAN's": 5, "methods_agree_on_the_cells'_order": true, "rates": {"about": "log₁₀ of the rate a second of such a move, from each method's mean barrier, with an assumed prefactor of 10¹³ a second, no field, and the film and the charge unchanged. An error of 0.2 eV is 1.5 powers of ten at 400 °C.", "100 °C": {"r²SCAN": -4.3, "r²SCAN+rVV10": -4.3, "PBEsol": -3.6, "HSE06": -3.9, "DD-PBE0": -4.6, "r²SCAN's_slowest_and_fastest_cells": [-5.1, -3.4]}, "400 °C": {"r²SCAN": 3.4, "r²SCAN+rVV10": 3.4, "PBEsol": 3.8, "HSE06": 3.6, "DD-PBE0": 3.3, "r²SCAN's_slowest_and_fastest_cells": [3.0, 3.9]}}, "by_cell": {"cell 1": {"search": "178 pulls and 7 bands met 53 sites and 26 converged saddles, in 4,794 force calls, of which the last 3,654 gained little or nothing.", "barrier_eV": {"r²SCAN": 1.34, "r²SCAN+rVV10": 1.35, "PBEsol": 1.31, "HSE06": 1.3, "DD-PBE0": 1.33}, "r²SCAN": {"lowest_site": {"film's_bonds_changed": "none", "neighbours_Å": "O 2.03, O 2.12, O 2.23, O 2.25, O 2.38, O 2.46, O 2.67", "guest's_Bader_charge_e": 1.8, "cell's_moment_μB": 0, "film's_strain_energy_eV": 1.95, "atoms_within_3.6_Å_of_the_guest_xyz": "O -1.10 -0.59 -1.59; O 1.39 0.67 1.45; O -0.95 2.00 0.25; O 0.82 0.97 -1.86; O 2.18 -0.92 -0.25; O -2.08 0.10 1.31; O -0.52 -2.60 0.28; Si -0.23 0.16 -2.83; Si 2.60 -0.50 1.29; Si -1.79 1.70 1.64; O -0.65 1.66 2.80; Si 0.97 1.76 2.70; Si 1.91 2.24 -1.72; Si -2.75 -1.02 -1.74; Si -0.38 3.39 -0.46; O 1.22 3.18 -0.59; O 1.20 -2.84 -1.69"}, "highest_top": {"distance_from_the_lowest_site_Å": 8.1, "film's_bonds_changed_since_then": "none", "neighbours_Å": "O 2.05, O 2.07, O 2.07", "guest's_Bader_charge_e": 1.81, "cell's_moment_μB": 0, "lowest_empty_level": {"over_the_film's_valence_edge_eV": 3.59, "share_on_the_guest": 0.4}, "film's_strain_energy_eV": 1.85, "atoms_within_3.6_Å_of_the_guest_xyz": "O -1.81 0.53 -0.80; O -0.17 0.72 1.93; O 1.51 -0.83 1.15; Si 0.82 -0.43 2.63; O -0.14 0.95 -2.65; O -1.18 -2.50 0.98; Si -1.63 0.30 -2.46; O 1.73 -2.29 -0.92; Si 2.06 -2.34 0.65; O -2.09 2.21 1.15; Si -0.92 2.21 2.25; Si -2.98 1.48 0.02; O 2.46 1.75 -1.56; O -1.56 -1.25 -2.82; O 0.05 -1.76 3.12"}, "hops": [{"top_eV": 1.25, "neighbours_at_the_top_Å": "O 2.08, O 2.25, O 2.28, O 2.29, O 2.35", "next_site_eV": 0.39, "neighbours_there_Å": "O 1.98, O 2.09, O 2.09, O 2.14, O 2.64", "guest_moves_Å": 3.7, "film's_largest_move_Å": 0.5, "lesser_sites_passed": 1}, {"top_eV": 0.98, "neighbours_at_the_top_Å": "O 1.94, O 1.97, O 2.05, O 2.64", "next_site_eV": 0.59, "neighbours_there_Å": "O 2.03, O 2.06, O 2.11, O 2.25, O 2.44", "guest_moves_Å": 3.5, "film's_largest_move_Å": 0.4, "lesser_sites_passed": 1}, {"top_eV": 1.14, "neighbours_at_the_top_Å": "O 1.97, O 2.04, O 2.06, O 2.56", "next_site_eV": 0.69, "neighbours_there_Å": "O 2.11, O 2.11, O 2.14, O 2.15, O 2.17, O 2.62", "guest_moves_Å": 2.8, "film's_largest_move_Å": 0.4, "lesser_sites_passed": 1}, {"top_eV": 1.14, "neighbours_at_the_top_Å": "O 2.04, O 2.05, O 2.08, O 2.17, O 2.58", "next_site_eV": 0.37, "neighbours_there_Å": "O 2.04, O 2.11, O 2.12, O 2.15, O 2.15", "guest_moves_Å": 3.2, "film's_largest_move_Å": 0.5}, {"top_eV": 1.34, "neighbours_at_the_top_Å": "O 2.05, O 2.07, O 2.07", "next_site_eV": 0.34, "neighbours_there_Å": "O 2.04, O 2.05, O 2.13, O 2.22, O 2.24", "guest_moves_Å": 5.0, "film's_largest_move_Å": 0.4, "lesser_sites_passed": 2}, {"top_eV": 0.78, "top_is": "a site with next to no barrier beside it", "neighbours_at_the_top_Å": "O 1.91, O 1.93, O 2.00, O 2.11, O 2.26", "next_site_eV": 0.78, "neighbours_there_Å": "O 1.91, O 1.93, O 2.00, O 2.11, O 2.26", "guest_moves_Å": 1.5, "film's_largest_move_Å": 0.4}], "film's_bonds_changed_at_the_end": "none", "lasting_change_in_the_film_eV": 0.0}}, "cell 2": {"search": "229 pulls and 11 bands met 44 sites and 18 converged saddles, in 5,340 force calls, of which the last 3,640 gained little or nothing.", "barrier_eV": {"r²SCAN": 1.21, "r²SCAN+rVV10": 1.22, "PBEsol": 1.15, "HSE06": 1.19, "DD-PBE0": 1.27}, "r²SCAN": {"lowest_site": {"film's_bonds_changed": "none", "neighbours_Å": "O 2.00, O 2.02, O 2.03, O 2.08, O 2.34", "guest's_Bader_charge_e": 1.78, "cell's_moment_μB": 0, "film's_strain_energy_eV": 1.8, "atoms_within_3.6_Å_of_the_guest_xyz": "O 0.43 -1.45 -1.32; O -1.30 1.40 0.64; O -0.54 -0.55 1.88; O 1.85 0.95 0.10; O -1.97 -0.96 -0.81; Si -1.55 0.74 2.15; Si -1.08 -2.16 -1.48; Si 1.73 2.55 0.70; Si 1.59 -1.20 -2.51; Si -0.01 -1.83 2.77; Si 3.29 0.23 -0.46; O 0.75 2.44 -2.17; Si -2.48 2.31 -0.12; O -1.27 1.09 -2.95; O 0.24 -2.95 1.65; O 0.45 3.37 0.18; O 2.89 -0.75 -1.67; O 1.10 0.07 -3.34"}, "highest_top": {"distance_from_the_lowest_site_Å": 6.8, "film's_bonds_changed_since_then": "none", "neighbours_Å": "O 1.94, O 1.96, O 2.16, O 2.25", "guest's_Bader_charge_e": 1.79, "cell's_moment_μB": 0, "film's_strain_energy_eV": 2.1, "atoms_within_3.6_Å_of_the_guest_xyz": "O 0.69 -1.49 1.03; O -0.15 1.61 -1.11; O 1.50 -0.21 -1.54; O -1.38 -0.42 1.73; Si -0.11 -1.20 2.47; Si 1.08 1.26 -2.24; O 0.23 2.62 1.26; Si -0.50 2.99 -0.15; O 2.59 0.59 1.51; Si 0.82 -3.00 0.32; Si 2.73 -1.36 -1.33; Si -2.86 0.39 1.72; O 0.78 -0.14 3.28; O -0.70 -3.30 -0.18; O 1.90 -2.68 -0.84; O -3.36 0.42 0.20"}, "hops": [{"top_eV": 0.5, "neighbours_at_the_top_Å": "O 1.96, O 1.97, O 2.01, O 2.44", "next_site_eV": 0.37, "neighbours_there_Å": "O 2.01, O 2.16, O 2.19, O 2.20, O 2.24", "guest_moves_Å": 1.8, "film's_largest_move_Å": 0.3}, {"top_eV": 0.92, "neighbours_at_the_top_Å": "O 2.00, O 2.10, O 2.12, O 2.24", "next_site_eV": 0.56, "neighbours_there_Å": "O 2.00, O 2.02, O 2.09, O 2.16, O 2.49", "guest_moves_Å": 2.0, "film's_largest_move_Å": 0.4}, {"top_eV": 1.08, "neighbours_at_the_top_Å": "O 2.09, O 2.19, O 2.21, O 2.32", "next_site_eV": 0.81, "neighbours_there_Å": "O 2.07, O 2.12, O 2.28, O 2.31, O 2.40", "guest_moves_Å": 3.2, "film's_largest_move_Å": 0.4, "lesser_sites_passed": 1}, {"top_eV": 1.21, "neighbours_at_the_top_Å": "O 1.94, O 1.96, O 2.16, O 2.25", "next_site_eV": 0.36, "neighbours_there_Å": "O 2.01, O 2.01, O 2.08, O 2.09, O 2.20", "guest_moves_Å": 2.6, "film's_largest_move_Å": 0.5}, {"top_eV": 1.15, "neighbours_at_the_top_Å": "O 1.93, O 2.15, O 2.18, O 2.20, O 2.21, O 2.65", "next_site_eV": 0.47, "neighbours_there_Å": "O 2.06, O 2.07, O 2.07, O 2.17, O 2.42", "guest_moves_Å": 2.9, "film's_largest_move_Å": 0.7}], "film's_bonds_changed_at_the_end": "none", "lasting_change_in_the_film_eV": 0.0}}}, "run_times": ["further relaxations at one charge, in r²SCAN at the searches' cutoff, in our DFT code, 2 runs (121 atoms): 875 to 2,296 s each on 8 vCPUs (AMD EPYC, Intel Xeon).", "a stretch of the search for hops, in r²SCAN at the searches' cutoff, in our DFT code, 4 runs (121 atoms): 1,662 to 7,482 s each on 16 vCPUs (AMD EPYC 9755, Intel Xeon).", "single points in r²SCAN, with the search for lower states, in our DFT code, 6 runs (120 to 121 atoms): 174 to 643 s each on 8 vCPUs (AMD EPYC, Intel Xeon).", "single points in r²SCAN, then r²SCAN+rVV10, then PBEsol, with the search for lower states, in our DFT code, 6 runs (121 atoms): 64 to 260 s each on 8 vCPUs (AMD EPYC, Intel Xeon).", "single points in HSE06, then DD-PBE0, with the search for lower states, in our DFT code, 6 runs (121 atoms): 14 to 30 s each on one H100.", "relaxations of the film with the guest taken out, in r²SCAN at the searches' cutoff, in our DFT code, 2 runs (120 atoms): 284 to 289 s each on 4 vCPUs (Intel Xeon)."]}